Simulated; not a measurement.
{"formula": "Rb4Mg3SnCl12", "space_group": "Im-3m", "property": "orbital make-up of the electronic states", "method": {"name": "r²SCAN+rVV10, with Löwdin's projections of the states", "program": "our DFT code", "known_error": "In our tests on 61 crystals, our DFT code and VASP agreed within 0.05 eV on a centre and 1 point on a share nine times in ten, but another choice of orbitals often changes a share by 10 to 60% of itself, and typically moves a centre by 0.1 eV, or by 0.3 for an early metal's d and 0.7 for a metal's p."}, "notes": ["Our DFT code projects the states on free atoms' orbitals, made orthogonal by Löwdin's method, and our own script averages over energy, so counts and shares are approximate.", "A shell's centre is the mean energy of the middle 80% of its filled states, over all its element's atoms, and its marks are the means around their 10% and 90% points. Its count includes its share of the bonds, so a formally empty shell has one too.", "Energies are from the valence-band top, and states are counted down to −17 eV. A shell may have gaps between its marks, so its centre is a mean and needn't be a level. Weight in a distant band can pull a mark far out, and the centre too.", "The shares of the highest filled and the lowest empty state are means over any states that are degenerate with them. Those within 0.3 eV can differ, since a flatter band nearby can outweigh that state.", "The rest of the states lies in shells that aren't named, such as most elements' outer s, or in no orbital, as between the atoms. Most metals' empty p shells aren't projected on, so their neighbours' counts and shares take in part of that weight.", "These states are calculated without spin–orbit coupling, which would split Rb 4p and Sn 5p.", "The remaining notes are on the crystal's structure and ground state.", "The gap of a halide in r²SCAN+rVV10 is typically 25 to 35% too narrow, by our tests.", "With spin–orbit coupling a gap in r²SCAN+rVV10 is usually too narrow, so it needn't be nearer the real one than the gap without."], "values": {"filled_shells": {"Rb 4p": {"electrons_per_atom": 6.0, "centre_eV": -9.91, "lower_mark_eV": -10.0, "upper_mark_eV": -9.9}, "Sn 5s": {"electrons_per_atom": 1.9, "centre_eV": -4.19, "lower_mark_eV": -8.7, "upper_mark_eV": -0.1}, "Sn 5p": {"electrons_per_atom": 1.4, "centre_eV": null, "lower_mark_eV": null, "upper_mark_eV": -3.1}, "Cl 3p": {"electrons_per_atom": 5.7, "centre_eV": -2.57, "lower_mark_eV": -4.2, "upper_mark_eV": -1.5}}, "shares_within_0.3_eV_of_the_valence_band_top_percent": {"Cl 3p": 55, "Sn 5s": 39, "the rest": 6}, "shares_within_0.3_eV_of_the_conduction_band_bottom_percent": {"Sn 5p": 57, "Cl 3p": 12, "the rest": 31}, "shares_of_the_highest_filled_state_percent": {"Cl 3p": 57, "Sn 5s": 37, "the rest": 5}, "shares_of_the_lowest_empty_state_percent": {"Sn 5p": 52, "Cl 3p": 10, "the rest": 39}}, "structure": {"cell": {"a": 10.226}, "sites": [["Rb", "8c", 0.25, 0.25, 0.25], ["Mg", "6b", 0, 0.5, 0.5], ["Sn", "2a", 0, 0, 0], ["Cl", "12d", 0.25, 0, 0.5], ["Cl", "12e", 0.2654, 0, 0]], "relaxed_in": "r²SCAN+rVV10", "starting_structure": "a calculated one from the Alexandria database"}, "ground_state": {"method": "r²SCAN+rVV10", "program": "our DFT code", "energy_above_hull_meV_per_atom": 33, "magnetic_order": "none"}, "notes_on_the_results": {"notes": ["Part of Sn 5p lies far down, among the s bands, which pull its lower mark down to −15.2 eV, and can pull its centre too, which comes out at −6.52 eV, so neither is given as a value.", "The highest energy at which Rb 4p holds most of the states is −9.82 eV, and the next band begins 2.65 eV above that."]}, "run_times": {"this_property": ["Our DFT code, r²SCAN+rVV10 single point with density of states (20 atoms, 4×4×4 k-mesh, 8×8×8 k-mesh for the density of states): 26 s on 16 vCPUs (Intel Xeon)."]}}